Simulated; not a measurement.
{"formula": "Ti2MnAl3", "space_group": "P6_3/mmc", "property": "magnetic ground state among collinear orders", "method": {"name": "r²SCAN", "program": "dft", "known_error": "On metals of V to Ni other than oxides and halides in our tests, it told rightly whether a magnet has a net moment or is an antiferromagnet in 82 of 96, made strong magnets' net moments 14% too large on average, and gave moments to 13 of 22 that have no magnetic order. Its competing phases and elements may have used any of our builds. Put on one zero, their energies agreed within 0.13 meV per atom in nine of ten, but about one magnetic run in fifty ended in another state."}, "notes": ["The moments are spins alone, and a site's is that within a sphere whose radius is about 0.4 of its atom's shortest bond.", "Plain r²SCAN's moments in the antiferromagnetic metals that we tested were about right where the measured ones are large, but 1 to 2 μB too high where those are about 2 μB or less. Plain r²SCAN also gives moments, small or large, to many metals that have no magnetic order."], "caution": "Some of these results are doubtful; see the notes after them.", "structure": {"cell": {"a": 5.125, "c": 8.225}, "sites": [["Ti", "4f", "1/3", "2/3", 0.0576], ["Mn", "2a", 0, 0, 0], ["Al", "6h", 0.8311, 0.6622, 0.25]], "relaxed_in": "r²SCAN", "starting_structure": "a calculated one from the Alexandria database"}, "values": {"magnetic_order": "antiferromagnetic", "kind_of_order_is_decided_in_this_method": true, "net_moment_μB_per_formula_unit": 0.0, "site_moments_μB": {"Ti": [0.54, -0.54], "Mn": [3.16, -3.16]}, "list_of_orders": [{"order": "the ground state's order (spins opposed in all of the Mn–Mn pairs at 4.10 Å and 2/3 at 5.13 Å)", "energy_meV_per_magnetic_atom": -112}, {"order": "spins opposed in all of the Mn–Mn pairs at 4.10 Å and none at 5.13 Å", "energy_meV_per_magnetic_atom": -110}, {"order": "spins opposed in half of the Mn–Mn pairs at 4.10 Å and none at 5.13 Å", "energy_meV_per_magnetic_atom": -54}, {"order": "spins opposed in half of the Mn–Mn pairs at 4.10 Å and 2/3 at 5.13 Å", "energy_meV_per_magnetic_atom": -46}, {"order": "parallel spins on Mn with Ti opposed", "energy_meV_per_magnetic_atom": 0}]}, "ground_state": {"method": "r²SCAN", "program": "dft", "energy_above_hull_meV_per_atom": 29}, "notes_on_the_results": {"notes": ["By their coarse meshes of k-points, the list's energies can be several meV off.", "Spins are opposed in all of the Mn–Mn pairs at 4.11 Å and in 2/3 at 5.13 Å. The spins form alternating (102) layers, 3.0 Å apart.", "This is the lowest state found from seven collinear starts. The list's distances and energies, per Mn, are from rougher runs with fewer k-points, on the structure relaxed from parallel spins. With the two compared states relaxed and with the full k-points, this state lies 141 meV per Mn below the state whose large Mn spins are parallel. The list leaves out further states, from −45 up.", "In its magnetic order, a distortion shifts atoms by up to 0.05 Å, which is averaged out in the structure that is given."]}}